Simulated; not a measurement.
{"formula": "CoRh2Pd", "space_group": "R3m", "property": "electric field gradients and quadrupole couplings", "method": {"name": "r²SCAN", "program": "our DFT code", "known_error": "In our tests on 74 crystals, none a known magnet or with a U, 83 quadrupole couplings lay typically 10% from the measured ones, but small ones can be far off, and in four salts with nearly degenerate d orbitals Fe's Mössbauer splittings were mostly 1.6 to 3 times too large."}, "notes": ["The gradients are for atoms at rest. Vzz is the tensor's principal value of largest size. A coupling is the size of eQVzz/h, for the isotope's tabulated quadrupole moment Q (Stone, IAEA, INDC(NDS)-0833, 2021). A site's number counts its element's sites in the structure's order.", "The gradient at Pd is what is left of large parts that cancel. In our repeats of gradients over 0.3 × 10²¹ V/m² that passed our other checks, our DFT code's and VASP's sizes differed by over a quarter at 3 of 36 sites of Pd and 12 of 55 of Pt.", "The gradients are those of the magnetic state, whose order, uneven filling of the orbitals or slight distortion can give a site a gradient or an asymmetry that the structure's symmetry forbids. Where it makes a site's atoms differ, the largest is given. An NQR line leaves out the hyperfine field of that order, which would split it.", "The remaining notes are on the crystal's structure and ground state.", "r²SCAN puts the magnetic metals Cr, Fe and Co too low in energy beside many of their compounds, so one that has been made can seem unstable, most of all where that element is among its competing phases.", "r²SCAN can give a metal moments that are too large, or that the real one lacks, and can choose the wrong order."], "caution": "Some of these results are doubtful; see the notes after them.", "structure": {"cell": {"a": 2.682, "c": 26.004}, "sites": [["Co", "3a", 0, 0, 0], ["Rh", "3a", 0, 0, 0.2559], ["Rh", "3a", 0, 0, 0.4109], ["Pd", "3a", 0, 0, 0.8335]], "relaxed_in": "r²SCAN", "starting_structure": "a calculated one from the Alexandria database"}, "values": {"sites": {"Co": {"Vzz_1e21_V_per_m2": -1.72, "asymmetry": 0.0, "Vzz_axis": "along c", "isotope": "59Co", "quadrupole_coupling_size_MHz": 17.5, "highest_NQR_line_MHz": 3.74}, "Rh1": {"Vzz_1e21_V_per_m2": -2.6, "asymmetry": 0.0}, "Rh2": {"Vzz_1e21_V_per_m2": -2.59, "asymmetry": 0.0}, "Pd": {"Vzz_1e21_V_per_m2": 0.86, "asymmetry": 0.0, "isotope": "105Pd", "quadrupole_coupling_size_MHz": 13.7, "highest_NQR_line_MHz": 4.11}}}, "ground_state": {"method": "r²SCAN", "program": "our DFT code", "energy_above_hull_meV_per_atom": 42, "magnetic_order": "antiferromagnetic", "kind_of_order_is_decided_in_this_method": false}, "notes_on_the_results": {"notes": ["By Löwdin's projections, Co's d orbitals hold 7.59 electrons, and dxy + dx²−y² − (dxz + dyz)/2 − dz² is +0.06, with z along the axis of Vzz. These counts move charge from anions to cations, so they compare only between sites with like neighbours, and to about 0.03 electron. A positive imbalance makes Vzz more positive, but uneven p orbitals, which aren't counted, often outweigh it.", "At Rh1, Rh2 and Pd, a coarser mesh of k-points may change the gradient by up to a quarter, or by 0.04 × 10²¹ V/m² where it is small.", "The remaining notes are on the crystal's structure and ground state.", "The magnetic order is undecided, since the lowest states are too close to rank with confidence."]}, "run_times": {"this_property": ["Our DFT code, r²SCAN single point with electric field gradients, 2 runs (8 atoms, spin-polarised): 41 s (1,728 k-points) and 85 s (4,096 k-points) on 16 vCPUs (AMD EPYC).", "Our DFT code, r²SCAN single point (8 atoms, 2,700 k-points, spin-polarised): 1.8 min on 16 vCPUs (AMD EPYC).", "Together these used 62 vCPU-minutes."]}}